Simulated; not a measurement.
{"material": "Al(111) on B-ended ScB₂(0001) (aluminium diboride structure)", "family": "metal films on borides", "design": {"metal": "Al(111)", "substrate": "ScB2(0001):B"}, "interface": "Al(111) on B-ended ScB₂(0001) (aluminium diboride structure)", "metal_structure": "fcc", "model": "A clean film on a clean face, at 0 K. It is strained to a common cell with at least six of its atoms to a layer, and never to a smaller one or a multiple of that, even where the two lattices match, so it usually meets the face at many different sites. The work of adhesion is the work to part them, or twice the metal's surface energy if that is less. The contact angle follows from it by the Young–Dupré equation.", "method": "r²SCAN+rVV10 with PAW at 450 eV, in the DFT code. The learned potential PET-MAD searched for the face's reconstruction and the film's placing, and DFT relaxed the lowest that it found, with the ceramic's lower half held and the film's outer layers rigid. There is no dipole correction. Each material's crystal and surface energy, and an insulator's band edges, were calculated once beforehand, and aren't among this design's timed runs.", "check_against_measurements": {"summary": "The work of adhesion was compared with published wetting, mostly read at second hand (Samsonov 1973, Passerone 2006 and 2007, and others). Nearly all is of liquid drops, whose works were divided by 0.78, the median ratio of the liquids' measured tensions to the calculated surface energies. On 18 pairs, changes were 1.21 J/m² off, against 1.36 for predicting none. All 18 were calculated to wet fully, though 13 were measured at over 90°, perhaps on oxidised faces. Each value is then twice the metal's surface energy, whatever the substrate. With one disputed pair, Cu on TiB₂, the method is no better than predicting no change. The height is unchecked. Those pairs are all on TiB₂, ZrB₂ and HfB₂, so the other borides are unchecked, as are films of Sb, Bi and compounds.", "properties": {"work of adhesion": {"bar": "missed, with an error in a change of 1.21 J/m² where at most 0.45 was allowed, and 55% of signs right where 80% were needed", "least_change_taken_as_resolved": "1.3 J/m²"}}}, "warnings": ["This face's ending names its highest atoms, or an ionic crystal's highest cation, which needn't make up its whole outer plane."], "work_of_adhesion_J_per_m2": 2.06, "work_to_part_J_per_m2": 3.74, "work_to_part_before_sides_relax_J_per_m2": 3.95, "work_to_part_by_PET_MAD_J_per_m2": 3.17, "given_back_as_sides_relax_J_per_m2": {"film": 0.06, "ceramic": 0.16}, "contact_angle_degrees": 0, "metal_surface_energy_J_per_m2": 1.03, "ceramic_surface_energy_mean_of_both_faces_J_per_m2": 3.67, "first_layer_above_highest_ceramic_atom_angstrom": 1.91, "first_layer_to_nearest_ceramic_atom": {"Al–B": {"least_angstrom": 2.13, "mean_angstrom": 2.23, "film_atoms": 9, "film_atoms_near_the_least": 9, "near_means_within_angstrom": 0.35}, "Al–Sc": {"least_angstrom": 3.21, "mean_angstrom": 3.86, "film_atoms": 9, "film_atoms_near_the_least": 1, "near_means_within_angstrom": 0.35}}, "in_the_top_angstrom_of_a_cell_of_the_bare_face": "2 B", "area_angstrom2": 59.7, "film_principal_strains": [-0.0185, -0.0185], "angle_as_laid_between_film_shortest_in_plane_bond_and_face_shortest_repeat_degrees": 19.1, "k_mesh": [4, 4, 1], "crystals": ["ScB₂ is indexed in P6/mmm, with a = 3.139 Å, c = 3.518 Å, as DFT relaxed it. It started from the Crystallography Open Database's entry 1510831, which PET-MAD relaxed first."], "structure_relaxed_by_PET_MAD": {"cell_angstrom": [[-7.849, 2.719, 0.0], [-6.279, -5.438, 0.0], [0.0, 0.0, 28.712]], "elements": ["B", "B", "B", "B", "B", "B", "B", "B", "B", "B", "B", "B", "B", "B", "Sc", "Sc", "Sc", "Sc", "Sc", "Sc", "Sc", "B", "B", "B", "B", "B", "B", "B", "B", "B", "B", "B", "B", "B", "B", "Sc", "Sc", "Sc", "Sc", "Sc", "Sc", "Sc", "B", "B", "B", "B", "B", "B", "B", "B", "B", "B", "B", "B", "B", "B", "Sc", "Sc", "Sc", "Sc", "Sc", "Sc", "Sc", "Al", "Al", "Al", "Al", "Al", "Al", "Al", "Al", "Al", "Al", "Al", "Al", "Al", "Al", "Al", "Al", "Al", "Al", "Al", "Al", "Al", "Al", "Al", "Al", "Al", "Al", "Al", "Al", "Al", "Al", "Al", "Al", "Al", "Al", "Al", "Al"], "positions_angstrom": [[-4.737, 0.923, 14.255], [-9.432, -1.772, 14.362], [-7.868, -4.555, 14.328], [-6.27, -1.841, 14.307], [-12.557, -1.837, 14.37], [-3.139, -1.812, 14.171], [-7.8, 0.922, 14.34], [-9.463, -3.632, 14.335], [-7.815, -0.902, 14.322], [-6.29, -3.647, 14.298], [-4.682, -0.905, 14.387], [-11.006, -0.86, 14.303], [-1.585, -0.938, 14.334], [-6.27, 1.813, 14.175], [-10.987, -2.706, 12.549], [-9.411, 0.002, 12.554], [-7.854, -2.722, 12.572], [-6.275, -0.009, 12.546], [-4.718, -2.723, 12.548], [-3.141, 0.004, 12.547], [-6.288, -5.438, 12.55], [-4.71, 0.906, 10.767], [-9.416, -1.816, 10.768], [-7.847, -4.532, 10.768], [-6.281, -1.817, 10.766], [-12.558, -1.817, 10.771], [-3.138, -1.816, 10.762], [-7.847, 0.904, 10.769], [-9.418, -3.627, 10.768], [-7.849, -0.91, 10.766], [-6.281, -3.626, 10.767], [-4.708, -0.909, 10.772], [-10.988, -0.906, 10.769], [-1.572, -0.91, 10.771], [-6.279, 1.81, 10.764], [-10.988, -2.719, 9.002], [-9.418, -0.0, 9.002], [-7.849, -2.719, 9.002], [-6.279, -0.0, 9.002], [-4.709, -2.719, 9.002], [-3.139, -0.0, 9.002], [0.0, 0.0, 9.002], [-4.709, 0.907, 7.219], [-9.418, -1.812, 7.219], [-7.848, -4.531, 7.219], [-6.278, -1.812, 7.219], [-12.557, -1.812, 7.219], [-3.139, -1.812, 7.219], [-7.848, 0.907, 7.219], [-9.419, -3.625, 7.218], [-7.849, -0.907, 7.218], [-6.279, -3.625, 7.218], [-4.71, -0.907, 7.218], [-10.989, -0.907, 7.218], [-1.57, -0.907, 7.218], [-6.28, 1.812, 7.218], [-10.988, -2.719, 5.5], [-9.418, -0.0, 5.5], [-7.849, -2.719, 5.5], [-6.279, -0.0, 5.5], [-4.709, -2.719, 5.5], [-3.139, -0.0, 5.5], [-7.849, 2.718, 5.5], [-15.458, -2.756, 16.377], [-13.336, -0.967, 16.367], [-17.56, -4.552, 16.283], [-12.852, -3.635, 16.304], [-10.762, -1.873, 16.245], [-14.983, -5.442, 16.176], [-18.098, -1.84, 16.316], [-15.838, -0.043, 15.861], [-20.162, -3.61, 16.274], [-17.034, -3.054, 18.58], [-14.958, -1.218, 18.548], [-19.131, -4.85, 18.559], [-14.417, -3.987, 18.581], [-12.322, -2.149, 18.612], [-16.508, -5.784, 18.511], [-19.655, -2.145, 18.584], [-17.541, -0.326, 18.511], [-21.759, -3.976, 18.469], [-18.608, -3.356, 20.909], [-16.515, -1.543, 20.909], [-14.422, 0.269, 20.909], [-15.992, -4.262, 20.909], [-13.899, -2.449, 20.909], [-11.806, -0.637, 20.909], [-13.376, -5.168, 20.909], [-11.282, -3.356, 20.909], [-9.19, -1.543, 20.909], [-15.468, -2.751, 23.212], [-13.376, -0.939, 23.212], [-17.561, -4.564, 23.212], [-12.852, -3.658, 23.212], [-10.759, -1.845, 23.212], [-14.945, -5.47, 23.212], [-18.085, -1.845, 23.212], [-15.992, -0.033, 23.212], [-20.178, -3.658, 23.212]]}, "structure_relaxed_by_DFT": {"cell_angstrom": [[-7.849, 2.719, 0.0], [-6.279, -5.438, 0.0], [0.0, 0.0, 28.712]], "elements": ["B", "B", "B", "B", "B", "B", "B", "B", "B", "B", "B", "B", "B", "B", "Sc", "Sc", "Sc", "Sc", "Sc", "Sc", "Sc", "B", "B", "B", "B", "B", "B", "B", "B", "B", "B", "B", "B", "B", "B", "Sc", "Sc", "Sc", "Sc", "Sc", "Sc", "Sc", "B", "B", "B", "B", "B", "B", "B", "B", "B", "B", "B", "B", "B", "B", "Sc", "Sc", "Sc", "Sc", "Sc", "Sc", "Sc", "Al", "Al", "Al", "Al", "Al", "Al", "Al", "Al", "Al", "Al", "Al", "Al", "Al", "Al", "Al", "Al", "Al", "Al", "Al", "Al", "Al", "Al", "Al", "Al", "Al", "Al", "Al", "Al", "Al", "Al", "Al", "Al", "Al", "Al", "Al", "Al"], "positions_angstrom": [[-4.745, 0.914, 14.227], [-9.445, -1.791, 14.265], [-7.875, -4.553, 14.245], [-6.284, -1.831, 14.246], [-12.575, -1.834, 14.271], [-3.154, -1.815, 14.125], [-7.835, 0.916, 14.248], [-9.463, -3.633, 14.24], [-7.845, -0.9, 14.236], [-6.294, -3.647, 14.224], [-4.703, -0.913, 14.294], [-11.017, -0.881, 14.24], [-1.594, -0.929, 14.264], [-6.293, 1.81, 14.122], [-11.005, -2.72, 12.514], [-9.432, 0.0, 12.519], [-7.858, -2.723, 12.535], [-6.282, -0.002, 12.515], [-4.724, -2.722, 12.516], [-3.152, -0.006, 12.518], [-6.292, -5.442, 12.511], [-4.714, 0.906, 10.757], [-9.423, -1.815, 10.755], [-7.854, -4.53, 10.753], [-6.286, -1.813, 10.754], [-12.564, -1.813, 10.755], [-3.146, -1.814, 10.753], [-7.855, 0.904, 10.754], [-9.422, -3.626, 10.754], [-7.855, -0.909, 10.756], [-6.286, -3.625, 10.755], [-4.715, -0.908, 10.753], [-10.994, -0.909, 10.755], [-1.576, -0.908, 10.755], [-6.286, 1.811, 10.751], [-10.988, -2.719, 9.002], [-9.418, 0.0, 9.002], [-7.849, -2.719, 9.002], [-6.279, 0.0, 9.002], [-4.709, -2.719, 9.002], [-3.139, 0.0, 9.002], [0.0, 0.0, 9.002], [-4.709, 0.907, 7.219], [-9.418, -1.812, 7.219], [-7.848, -4.531, 7.219], [-6.278, -1.812, 7.219], [-12.557, -1.812, 7.219], [-3.139, -1.812, 7.219], [-7.848, 0.907, 7.219], [-9.419, -3.625, 7.218], [-7.849, -0.907, 7.218], [-6.279, -3.625, 7.218], [-4.71, -0.907, 7.218], [-10.989, -0.907, 7.218], [-1.57, -0.907, 7.218], [-6.28, 1.812, 7.218], [-10.988, -2.719, 5.5], [-9.418, -0.0, 5.5], [-7.849, -2.719, 5.5], [-6.279, -0.0, 5.5], [-4.709, -2.719, 5.5], [-3.139, -0.0, 5.5], [-7.849, 2.718, 5.5], [-15.405, -2.735, 16.319], [-13.288, -0.961, 16.308], [-17.493, -4.558, 16.249], [-12.788, -3.643, 16.259], [-10.679, -1.84, 16.237], [-14.873, -5.436, 16.189], [-18.015, -1.817, 16.278], [-15.821, -0.029, 15.747], [-20.091, -3.636, 16.259], [-16.994, -3.057, 18.582], [-14.91, -1.218, 18.59], [-19.088, -4.852, 18.587], [-14.376, -3.976, 18.622], [-12.281, -2.145, 18.634], [-16.47, -5.777, 18.572], [-19.602, -2.14, 18.602], [-17.491, -0.325, 18.569], [-21.71, -3.975, 18.525], [-18.579, -3.355, 20.94], [-16.486, -1.542, 20.94], [-14.393, 0.27, 20.94], [-15.963, -4.261, 20.94], [-13.87, -2.448, 20.94], [-11.777, -0.636, 20.94], [-13.347, -5.167, 20.94], [-11.254, -3.355, 20.94], [-9.161, -1.542, 20.94], [-15.44, -2.75, 23.244], [-13.347, -0.938, 23.244], [-17.532, -4.563, 23.244], [-12.823, -3.657, 23.244], [-10.73, -1.844, 23.244], [-14.916, -5.469, 23.244], [-18.056, -1.844, 23.244], [-15.963, -0.032, 23.244], [-20.149, -3.657, 23.244]]}, "work_of_adhesion_is_capped": "The calculated work to part is larger than the metal's own work of cohesion, so the work of adhesion is the latter. The work to part is the interface's, and a margin of under about 0.1 J/m² doesn't settle which would break first.", "run_times": ["search of a film's placings with PET-MAD (99 atoms): 64 s on 16 vCPUs (AMD EPYC).", "r²SCAN+rVV10 relaxation of a slab, 5 runs (36 to 99 atoms): 20 to 281 s each on 16 vCPUs (AMD EPYC, Intel Xeon)."]}